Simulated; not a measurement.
{"formula": "ZnGeP2", "space_group": "I-42d", "property": "surface energy and band edges", "of": {"face": "(1 1 0)", "termination": "ZnGeP2, with ZnGeP2 at 1.93 Å beneath it as cut"}, "method": {"name": "r²SCAN on a slab, with HSE06 for the band edges that are marked so", "program": "dft", "known_error": "In our tests on ten faces, ionisation energies were on average 0.4 eV off in HSE06 and 0.8 in r²SCAN, and up to 1.1 and 1.7 too low (MgO), and seven faces' affinities 0.3 and 0.4 eV off on average, and up to 0.9 and 1.2; the surface energy is untested."}, "notes": ["The band edges are the crystal's own, and leave out the face's states in the gap.", "The cut breaks 4.8 Ge–P (2.33 Å) and 4.8 Zn–P (2.36 Å) bonds per nm², for the two new faces together.", "The slab is bare and stoichiometric. A learned potential (PET-OMat) chose its cut and starting positions, from which r²SCAN relaxed it, with its middle held. A reconstruction may have been missed.", "The remaining notes are on the crystal's structure and ground state.", "The gap in r²SCAN is typically 20 to 30% too narrow, by our tests."], "caution": "The crystal's structure or ground state is in some doubt; see the notes after the results.", "values": {"surface_energy_J_per_m2": 0.89, "ionisation_energy_eV": 5.42, "electron_affinity_eV": 3.99, "ionisation_energy_hse06_eV": 5.68, "electron_affinity_hse06_eV": 3.79, "gap_at_face_eV": 0.76, "empty_surface_states_below_conduction_bottom_eV": 0.67, "tensile_surface_stress_averaged_over_directions_N_per_m": 0.7, "outer_atoms_move_out_from_slab_middle_A": {"P": {"least": 0.09, "greatest": 0.32}, "Zn": -0.4, "Ge": -0.42}}, "measured": ["Measured on ZnGeP2 (I-42d): electron affinity 3.58 eV.", "Measured on ZnGeP2 (I-42d): electron affinity 3.5 eV."], "structure": {"cell": {"a": 5.447, "c": 10.73}, "sites": [["Zn", "4a", 0, 0, 0], ["Ge", "4b", 0, 0, 0.5], ["P", "8d", 0.2542, 0.25, 0.125]], "relaxed_in": "r²SCAN", "starting_structure": "a measured one from the Crystallography Open Database", "slab": {"atoms": 40, "thickness_A": 19.3, "surface_cell": {"a": 6.6, "b": 6.6, "gamma": 108.7}}}, "ground_state": {"method": "r²SCAN", "program": "dft", "energy_above_hull_meV_per_atom": 0, "magnetic_order": "none"}, "notes_on_the_results": {"notes": ["The remaining notes are on the crystal's structure and ground state.", "Learned potentials relaxed some other structures of this formula and put them higher, and DFT didn't calculate them, so one may still be lower."]}, "run_times": {"this_property": ["The learned potential PET-OMat, first guess at the structure, which DFT may not use (8 atoms): 9 s on 4 vCPUs (Intel Xeon).", "The learned potential PET-OMat, screening and relaxations of candidate slabs, 3 runs (at most 128 atoms): from 64 s (1 face) to 6.1 min (13 faces) on 16 vCPUs (AMD EPYC), summing to 8.4 min.", "r²SCAN relaxation in a fixed cell, 11 runs (cell with vacuum): from 40 s (24 atoms, 9 k-points, 3 steps) to 26 min (80 atoms, 12 k-points, 6 steps) on 16 vCPUs, summing to 76 min.", "r²SCAN single point, 10 runs: from 10 s (8 atoms, 80 k-points) to 2.3 min (8 atoms, 1,260 k-points) on 4 vCPUs, summing to 7.5 min.", "r²SCAN single point, 21 runs: from 20 s (24 atoms, 16 k-points, cell with vacuum) to 50 min (80 atoms, 54 k-points, cell with vacuum) on 16 vCPUs, summing to 1.8 h.", "r²SCAN single point with band energies, 4 runs (cell with vacuum): from 3.3 min (40 atoms, 16 k-points, bands at 20 k-points) to 17 min (80 atoms, 8 k-points, bands at 18 k-points) on 16 vCPUs, summing to 41 min.", "r²SCAN single point with band energies, 2 runs (8 atoms, bands at 1 k-point): 6 s (75 k-points) and 7 s (5×5×5 k-mesh) on 4 vCPUs (Intel Xeon).", "HSE06 single point with band energies (8 atoms, 5×5×5 k-mesh, bands at 3 k-points): 1.7 min on 16 vCPUs (Intel Xeon).", "HSE06 single point, 5 runs (cell with vacuum): from 2.0 min (24 atoms, 4 k-points) to 25 min (48 atoms, 6 k-points) on 16 vCPUs, summing to 69 min.", "Together these used 81 vCPU-hours.", "These runs were for 6 cuts of its faces together."]}}